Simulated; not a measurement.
{"material": "Bi(0001) on Si₂N₂O(110) (sinoite structure)", "family": "metal films on covalent crystals", "design": {"metal": "Bi(0001)", "substrate": "Si2N2O(110)"}, "interface": "Bi(0001) on Si₂N₂O(110) (sinoite structure)", "metal_structure": "α-arsenic", "model": "A clean film on a clean face, at 0 K. It is strained to a common cell with at least six of its atoms to a layer, and never to a smaller one or a multiple of that, even where the two lattices match, so it usually meets the face at many different sites. The work of adhesion is the work to part them, or twice the metal's surface energy if that is less. The contact angle follows from it by the Young–Dupré equation.", "method": "r²SCAN+rVV10 with PAW at 450 eV, in the DFT code. The learned potential PET-MAD searched for the face's reconstruction and the film's placing, and DFT relaxed the lowest that it found, with the ceramic's lower half held and the film's outer layers rigid. There is no dipole correction. Each material's crystal and surface energy, and an insulator's band edges, were calculated once beforehand, and aren't among this design's timed runs.", "check_against_measurements": {"summary": "This method failed its check. The work of adhesion was compared with published wetting, mostly read at second hand. Nearly all is of liquid drops, whose works were divided by 0.78, the median ratio of the liquids' measured tensions to the calculated surface energies. On 27 pairs, changes were 0.65 J/m² off, where 0.45 was allowed and predicting none gives 0.61, and the values were 0.7 J/m² too high on average, perhaps because the measured faces were oxidised. Changes of metal on one crystal were 0.44 off, against 0.70, and changes of crystal 0.92, against 0.36. The angle was not scored, and the height and the barrier are unchecked. Only six of the listed crystals were compared, and no film of Sb, Bi or a compound.", "properties": {}}, "warnings": ["To fit the cell, the film is strained by over 7% in one direction, far more than a thick film would hold. The work to part is that strained film's, while the metal's surface energy, which sets the contact angle and caps the work of adhesion, is the unstrained one.", "There is no spin–orbit coupling, which weakens the bonds of metallic bismuth, and lowers the conduction edge of a compound of lead or bismuth."], "caution": "Some of these results are doubtful; see the notes after them.", "work_of_adhesion_J_per_m2": 0.55, "work_to_part_J_per_m2": 0.55, "work_to_part_before_sides_relax_J_per_m2": 1.09, "work_to_part_by_PET_MAD_J_per_m2": 0.32, "given_back_as_sides_relax_J_per_m2": {"film": 0.17, "ceramic": 0.36}, "contact_angle_degrees": 39, "metal_surface_energy_J_per_m2": 0.31, "ceramic_surface_energy_mean_of_both_faces_J_per_m2": 2.17, "first_layer_above_highest_ceramic_atom_angstrom": 2.08, "first_layer_to_nearest_ceramic_atom": {"Bi–N": {"least_angstrom": 2.28, "mean_angstrom": 2.97, "film_atoms": 7, "film_atoms_near_the_least": 2, "near_means_within_angstrom": 0.35}, "Bi–Si": {"least_angstrom": 2.73, "mean_angstrom": 3.03, "film_atoms": 7, "film_atoms_near_the_least": 5, "near_means_within_angstrom": 0.35}, "Bi–O": {"least_angstrom": 3.16, "mean_angstrom": 3.42, "film_atoms": 7, "film_atoms_near_the_least": 6, "near_means_within_angstrom": 0.35}}, "in_the_top_angstrom_of_a_cell_of_the_bare_face": "1 N, 1 Si and 1 O", "area_angstrom2": 126.3, "film_principal_strains": [0.0872, -0.0625], "angle_as_laid_between_film_shortest_in_plane_bond_and_face_shortest_repeat_degrees": 0.0, "k_mesh": [5, 1, 1], "electron_barrier_with_HSE06_edges_eV": 4.29, "ceramic_HSE06_gap_on_its_mesh_eV": 6.68, "barrier_range_over_the_middle_atoms_eV": 0.63, "barrier_definition": "The bulk's HSE06 conduction edge, lined up on the electrostatic potential at the slab's middle atoms, less the slab's r²SCAN+rVV10 Fermi level. The range is the span of those atoms' line-ups. That span is between single sites of a thin, relaxed slab, and isn't the mean's error. In 173 test designs the innermost atoms alone moved the mean by at most about 0.25 eV.", "bulk_HSE06_and_r2SCAN_edges_seconds_on_16_CPUs": 11, "crystals": ["Si₂N₂O is indexed in Cmc21, with a = 8.867 Å, b = 5.481 Å, c = 4.845 Å, as DFT relaxed it. It started from the Crystallography Open Database's entry 2000185, which PET-MAD relaxed first.", "Bi is indexed in R-3m, with a = 4.521 Å, c = 12.034 Å, as DFT relaxed it. It started from the Crystallography Open Database's entry 9009658, which PET-MAD relaxed first."], "structure_relaxed_by_PET_MAD": {"cell_angstrom": [[4.845, 0.0, 0.0], [0.0, 26.061, 0.0], [0.0, 0.0, 30.843]], "elements": ["N", "N", "N", "N", "N", "Si", "Si", "Si", "Si", "Si", "O", "O", "O", "O", "O", "N", "N", "N", "N", "N", "Si", "Si", "Si", "Si", "Si", "Si", "Si", "Si", "Si", "Si", "N", "N", "N", "N", "N", "O", "O", "O", "O", "O", "Si", "Si", "Si", "Si", "Si", "N", "N", "N", "N", "N", "N", "N", "N", "N", "N", "Si", "Si", "Si", "Si", "Si", "O", "O", "O", "O", "O", "N", "N", "N", "N", "N", "Si", "Si", "Si", "Si", "Si", "Si", "Si", "Si", "Si", "Si", "N", "N", "N", "N", "N", "O", "O", "O", "O", "O", "Si", "Si", "Si", "Si", "Si", "N", "N", "N", "N", "N", "Bi", "Bi", "Bi", "Bi", "Bi", "Bi", "Bi", "Bi", "Bi", "Bi", "Bi", "Bi", "Bi", "Bi", "Bi", "Bi", "Bi", "Bi", "Bi", "Bi", "Bi", "Bi", "Bi", "Bi", "Bi", "Bi", "Bi", "Bi", "Bi", "Bi", "Bi", "Bi", "Bi", "Bi", "Bi", "Bi", "Bi", "Bi", "Bi", "Bi", "Bi", "Bi"], "positions_angstrom": [[0.734, 3.495, 5.5], [0.734, 8.707, 5.5], [0.734, 13.919, 5.5], [0.734, 19.132, 5.5], [0.734, 24.344, 5.5], [2.236, 3.856, 5.913], [2.236, 9.068, 5.913], [2.236, 14.28, 5.913], [2.236, 19.492, 5.913], [2.236, 24.705, 5.913], [2.818, 0.126, 6.029], [2.818, 5.338, 6.029], [2.818, 10.55, 6.029], [2.818, 15.762, 6.029], [2.818, 20.974, 6.029], [3.185, 2.692, 6.653], [3.185, 7.904, 6.653], [3.185, 13.117, 6.653], [3.185, 18.329, 6.653], [3.185, 23.541, 6.653], [0.035, 2.925, 6.9], [0.035, 8.137, 6.9], [0.035, 13.349, 6.9], [0.035, 18.561, 6.9], [0.035, 23.773, 6.9], [2.43, 1.242, 7.186], [2.43, 6.454, 7.186], [2.43, 11.666, 7.186], [2.43, 16.879, 7.186], [2.43, 22.091, 7.186], [0.75, 1.427, 7.472], [0.75, 6.64, 7.472], [0.75, 11.852, 7.472], [0.75, 17.064, 7.472], [0.75, 22.276, 7.472], [0.222, 4.005, 8.137], [0.222, 9.217, 8.137], [0.222, 14.43, 8.137], [0.222, 19.642, 8.137], [0.222, 24.854, 8.137], [4.843, 0.339, 8.589], [4.843, 5.551, 8.589], [4.843, 10.763, 8.589], [4.843, 15.975, 8.589], [4.843, 21.187, 8.589], [3.167, 0.718, 8.65], [3.167, 5.931, 8.65], [3.167, 11.143, 8.65], [3.167, 16.355, 8.65], [3.167, 21.567, 8.65], [0.748, 0.574, 10.12], [0.767, 5.728, 10.121], [0.735, 10.925, 10.149], [0.724, 16.202, 10.126], [0.754, 21.363, 10.148], [2.428, 0.92, 10.191], [2.434, 6.137, 10.203], [2.411, 11.328, 10.199], [2.405, 16.557, 10.199], [2.434, 21.752, 10.208], [2.705, 2.438, 10.692], [2.634, 7.664, 10.706], [2.605, 12.887, 10.592], [2.661, 18.077, 10.735], [2.68, 23.288, 10.651], [3.208, 5.03, 11.295], [3.16, 10.256, 11.334], [3.128, 15.448, 11.294], [3.191, 20.674, 11.35], [3.178, 25.886, 11.285], [0.007, 26.097, 11.572], [0.039, 5.224, 11.591], [-0.004, 10.447, 11.64], [-0.042, 15.655, 11.571], [0.03, 20.892, 11.644], [2.501, 3.561, 11.858], [2.44, 8.768, 11.923], [2.388, 13.951, 11.83], [2.464, 19.195, 11.917], [2.465, 24.399, 11.847], [0.815, 3.783, 12.148], [0.752, 9.014, 12.233], [0.691, 14.196, 12.064], [0.775, 19.439, 12.216], [0.765, 24.636, 12.045], [0.345, 1.132, 12.748], [0.349, 6.371, 12.705], [0.336, 11.591, 12.788], [0.284, 16.774, 12.727], [0.377, 22.046, 12.778], [4.901, 2.668, 13.214], [4.72, 7.862, 13.148], [4.662, 13.109, 13.044], [4.825, 18.289, 13.222], [4.753, 23.58, 13.068], [3.269, 3.059, 13.304], [3.142, 8.262, 13.353], [3.056, 13.363, 13.236], [3.204, 18.686, 13.377], [3.16, 23.897, 13.282], [6.716, 44.353, 15.277], [4.975, 40.25, 15.543], [7.344, 36.667, 15.366], [5.139, 33.209, 15.841], [6.885, 29.018, 15.227], [5.541, 25.051, 15.401], [3.562, 47.762, 15.744], [4.064, 45.342, 17.379], [7.34, 41.673, 16.782], [4.865, 37.709, 17.085], [7.554, 34.37, 17.29], [4.474, 30.47, 16.908], [7.903, 26.466, 16.745], [5.934, 48.858, 17.343], [6.613, 46.184, 19.719], [4.537, 42.461, 19.719], [7.306, 38.738, 19.719], [5.229, 35.015, 19.719], [7.998, 31.292, 19.719], [5.921, 27.569, 19.719], [3.845, 23.846, 19.719], [6.844, 43.702, 21.332], [4.768, 39.979, 21.332], [7.536, 36.256, 21.332], [5.46, 32.533, 21.332], [8.228, 28.81, 21.332], [6.152, 25.087, 21.332], [4.076, 47.425, 21.332], [4.306, 44.943, 23.73], [7.075, 41.22, 23.73], [4.998, 37.497, 23.73], [7.767, 33.774, 23.73], [5.691, 30.051, 23.73], [8.459, 26.328, 23.73], [6.383, 48.666, 23.73], [6.613, 46.184, 25.343], [4.537, 42.461, 25.343], [7.306, 38.738, 25.343], [5.229, 35.015, 25.343], [7.998, 31.292, 25.343], [5.921, 27.569, 25.343], [3.845, 23.846, 25.343]]}, "structure_relaxed_by_DFT": {"cell_angstrom": [[4.845, 0.0, 0.0], [0.0, 26.061, 0.0], [0.0, 0.0, 30.843]], "elements": ["N", "N", "N", "N", "N", "Si", "Si", "Si", "Si", "Si", "O", "O", "O", "O", "O", "N", "N", "N", "N", "N", "Si", "Si", "Si", "Si", "Si", "Si", "Si", "Si", "Si", "Si", "N", "N", "N", "N", "N", "O", "O", "O", "O", "O", "Si", "Si", "Si", "Si", "Si", "N", "N", "N", "N", "N", "N", "N", "N", "N", "N", "Si", "Si", "Si", "Si", "Si", "O", "O", "O", "O", "O", "N", "N", "N", "N", "N", "Si", "Si", "Si", "Si", "Si", "Si", "Si", "Si", "Si", "Si", "N", "N", "N", "N", "N", "O", "O", "O", "O", "O", "Si", "Si", "Si", "Si", "Si", "N", "N", "N", "N", "N", "Bi", "Bi", "Bi", "Bi", "Bi", "Bi", "Bi", "Bi", "Bi", "Bi", "Bi", "Bi", "Bi", "Bi", "Bi", "Bi", "Bi", "Bi", "Bi", "Bi", "Bi", "Bi", "Bi", "Bi", "Bi", "Bi", "Bi", "Bi", "Bi", "Bi", "Bi", "Bi", "Bi", "Bi", "Bi", "Bi", "Bi", "Bi", "Bi", "Bi", "Bi", "Bi"], "positions_angstrom": [[0.734, 3.495, 5.5], [0.734, 8.707, 5.5], [0.734, 13.919, 5.5], [0.734, 19.132, 5.5], [0.734, 24.344, 5.5], [2.236, 3.856, 5.913], [2.236, 9.068, 5.913], [2.236, 14.28, 5.913], [2.236, 19.492, 5.913], [2.236, 24.705, 5.913], [2.818, 0.126, 6.029], [2.818, 5.338, 6.029], [2.818, 10.55, 6.029], [2.818, 15.762, 6.029], [2.818, 20.974, 6.029], [3.185, 2.692, 6.653], [3.185, 7.904, 6.653], [3.185, 13.117, 6.653], [3.185, 18.329, 6.653], [3.185, 23.541, 6.653], [0.035, 2.925, 6.9], [0.035, 8.137, 6.9], [0.035, 13.349, 6.9], [0.035, 18.561, 6.9], [0.035, 23.773, 6.9], [2.43, 1.242, 7.186], [2.43, 6.454, 7.186], [2.43, 11.666, 7.186], [2.43, 16.879, 7.186], [2.43, 22.091, 7.186], [0.75, 1.427, 7.472], [0.75, 6.64, 7.472], [0.75, 11.852, 7.472], [0.75, 17.064, 7.472], [0.75, 22.276, 7.472], [0.222, 4.005, 8.137], [0.222, 9.217, 8.137], [0.222, 14.43, 8.137], [0.222, 19.642, 8.137], [0.222, 24.854, 8.137], [4.843, 0.339, 8.589], [4.843, 5.551, 8.589], [4.843, 10.763, 8.589], [4.843, 15.975, 8.589], [4.843, 21.187, 8.589], [3.167, 0.718, 8.65], [3.167, 5.931, 8.65], [3.167, 11.143, 8.65], [3.167, 16.355, 8.65], [3.167, 21.567, 8.65], [0.746, 0.574, 10.122], [0.767, 5.733, 10.122], [0.736, 10.927, 10.15], [0.724, 16.2, 10.128], [0.756, 21.37, 10.146], [2.428, 0.923, 10.196], [2.436, 6.139, 10.205], [2.412, 11.339, 10.197], [2.406, 16.559, 10.202], [2.436, 21.758, 10.207], [2.724, 2.437, 10.699], [2.658, 7.658, 10.726], [2.609, 12.898, 10.581], [2.675, 18.087, 10.705], [2.686, 23.295, 10.648], [3.206, 5.028, 11.294], [3.162, 10.264, 11.334], [3.123, 15.455, 11.308], [3.196, 20.678, 11.343], [3.17, 25.886, 11.297], [0.002, 26.102, 11.572], [0.037, 5.226, 11.588], [0.001, 10.45, 11.64], [-0.041, 15.65, 11.571], [0.036, 20.882, 11.635], [2.501, 3.562, 11.858], [2.443, 8.777, 11.918], [2.383, 13.947, 11.83], [2.478, 19.19, 11.9], [2.457, 24.394, 11.849], [0.812, 3.782, 12.147], [0.754, 9.008, 12.229], [0.684, 14.183, 12.06], [0.784, 19.43, 12.195], [0.754, 24.629, 12.043], [0.338, 1.128, 12.752], [0.325, 6.371, 12.707], [0.339, 11.581, 12.798], [0.305, 16.755, 12.737], [0.388, 22.034, 12.778], [4.901, 2.664, 13.216], [4.736, 7.865, 13.182], [4.656, 13.101, 13.049], [4.822, 18.276, 13.186], [4.732, 23.558, 13.031], [3.268, 3.074, 13.318], [3.156, 8.306, 13.37], [3.049, 13.336, 13.232], [3.209, 18.672, 13.355], [3.149, 23.867, 13.291], [6.657, 44.26, 15.287], [5.0, 40.128, 15.584], [7.43, 36.462, 15.203], [5.236, 33.128, 15.792], [6.895, 28.903, 15.232], [5.661, 25.033, 15.413], [3.604, 47.672, 15.633], [4.142, 45.211, 17.224], [7.34, 41.569, 16.775], [4.965, 37.49, 17.001], [7.641, 34.261, 17.249], [4.546, 30.373, 16.781], [8.018, 26.375, 16.804], [5.992, 48.74, 17.253], [6.56, 46.227, 19.487], [4.484, 42.504, 19.487], [7.252, 38.781, 19.487], [5.176, 35.058, 19.487], [7.944, 31.335, 19.487], [5.868, 27.612, 19.487], [3.792, 23.889, 19.487], [6.791, 43.745, 21.1], [4.714, 40.022, 21.1], [7.483, 36.299, 21.1], [5.407, 32.576, 21.1], [8.175, 28.853, 21.1], [6.099, 25.13, 21.1], [4.022, 47.468, 21.1], [4.253, 44.986, 23.498], [7.022, 41.263, 23.498], [4.945, 37.54, 23.498], [7.714, 33.817, 23.498], [5.637, 30.094, 23.498], [8.406, 26.371, 23.498], [6.329, 48.709, 23.498], [6.56, 46.227, 25.111], [4.484, 42.504, 25.111], [7.252, 38.781, 25.111], [5.176, 35.058, 25.111], [7.944, 31.335, 25.111], [5.868, 27.612, 25.111], [3.792, 23.889, 25.111]]}, "notes_on_the_results": {"warnings": ["The first layer's atoms have moved sideways against one another by 0.5 Å in rms, so that layer has turned or rearranged under the rest of the film, and the results are for that structure. In PET-MAD this placing takes 0.32 J/m² to part, against a median of 0.32 for all 16."]}, "run_times": ["search of a film's placings with PET-MAD (142 atoms): 188 s on 16 vCPUs (AMD EPYC).", "r²SCAN+rVV10 relaxation of a slab, 5 runs (42 to 142 atoms): 56 to 489 s each on 16 vCPUs (AMD EPYC).", "r²SCAN+rVV10 levels of a slab (142 atoms): 73 s on 16 vCPUs (AMD EPYC)."]}